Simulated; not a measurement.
{"formula": "MgCdSe2", "space_group": "Cm", "property": "band gap", "method": {"name": "HSE06, without phonons or spin–orbit coupling, but for the values that name the coupling", "program": "dft", "known_error": "In our tests on 150 semiconductors to which it gave 1 to 4 eV, HSE06 missed the measured gap by 0.3 eV on average, and was up to about 1 eV too narrow in ionic ones."}, "notes": ["The change that spin–orbit coupling makes to the gap is from HSE06 made self-consistent with it.", "In our tests on 16 gaps under 4 eV, HSE06 with the coupling was 0.2 eV narrower than measured on average, and it can be 1 eV narrower in an ionic crystal."], "values": {"band_gap_eV": 2.52, "gap_type": "direct", "valence_top_at": "Γ", "conduction_bottom_at": "Γ", "least_direct_gap_eV": 2.52, "band_gap_with_spin_orbit_eV": 2.39, "least_direct_gap_with_spin_orbit_eV": 2.39}, "structure": {"cell": {"a": 15.682, "b": 4.265, "c": 7.363, "beta": 117.87}, "sites": [["Mg", "2a", 0, 0, 0], ["Mg", "2a", 0.2528, 0, 0.5879], ["Cd", "2a", 0.5027, 0, 0.5003], ["Cd", "2a", 0.7496, 0, 0.081], ["Se", "2a", 0.0674, 0, 0.392], ["Se", "2a", 0.3123, 0, 0.3175], ["Se", "2a", 0.5588, 0, 0.899], ["Se", "2a", 0.814, 0, 0.8071]], "relaxed_in": "r²SCAN+rVV10", "starting_structure": "a calculated one from the Alexandria database"}, "ground_state": {"method": "r²SCAN+rVV10", "program": "dft", "energy_above_hull_meV_per_atom": 12, "band_gap_eV": 2.06, "magnetic_order": "none"}, "run_times": {"this_property": ["HSE06 single point with band energies, 2 runs (8 atoms): 27 s (48 k-points, bands at 2 k-points) and 30 s (45 k-points, bands at 3 k-points) on 16 vCPUs (AMD EPYC).", "r²SCAN+SOC single point with band energies (8 atoms, 36 k-points, with a search for the band edges over many further k-points): 12 s on 16 vCPUs (AMD EPYC).", "HSE06+SOC single point (8 atoms, 45 k-points): 96 s on 16 vCPUs (AMD EPYC).", "r²SCAN single point, 2 runs (8 atoms): 11 s (48 k-points) and 26 s (200 k-points) on 4 vCPUs (AMD EPYC).", "r²SCAN single point with band energies, 2 runs (8 atoms, 48 k-points): 12 s (bands at 5 k-points) and 23 s (bands at 91 k-points) on 4 vCPUs (AMD EPYC).", "Together these used 49 vCPU-minutes."]}}